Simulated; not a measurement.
{"formula": "C14H28CoN2O12", "space_group": "P-1", "property": "band gap", "method": {"name": "HSE06, without phonons or spin–orbit coupling", "program": "dft", "known_error": "In our tests on 44 magnetic insulators of 3d metals, HSE06 missed the measured gap, mostly an edge of absorption, by 0.7 eV on average, and was usually too wide."}, "notes": ["The least direct gap is taken within one spin.", "HSE06's band edges were sought on its k-mesh, at points where the ground state's bands lie at or near their edges, and where its own levels pointed to a narrower gap. So a place that symmetry doesn't fix is usually taken from those bands, and is only rough.", "Excitations within a partly filled d shell can absorb light far below this gap.", "Coordinates of k are in the reciprocal axes of the conventional cell.", "The remaining notes are on the crystal's structure and ground state.", "r²SCAN+U+rVV10 can choose the wrong magnetic order, or give one to a crystal that really has none."], "caution": "The crystal's structure or ground state is in some doubt; see the notes after the results.", "values": {"band_gap_eV": 4.13, "gap_type": "indirect, but nearly direct", "valence_top_at": "zone-boundary point k = (0.5, 0.5, 0.5)", "conduction_bottom_at": "zone-boundary point k = (0, 0.5, 0)", "least_direct_gap_eV": 4.15, "least_direct_gap_at": "near k = (0.06, 0.42, −0.42)", "sizes_of_the_largest_moments_within_atomic_spheres_μB": {"Co": 2.66}}, "structure": {"cell": {"a": 6.895, "b": 7.242, "c": 11.444, "alpha": 82.96, "beta": 79.89, "gamma": 60.25}, "sites": [["N", "2i", 0.2194, 0.7259, 0.5656], ["H", "2i", 0.0232, 0.2743, 0.5167], ["H", "2i", 0.0577, 0.4643, 0.7467], ["H", "2i", 0.1011, 0.6546, 0.6915], ["H", "2i", 0.1414, 0.6513, 0.878], ["H", "2i", 0.2465, 0.5591, 0.9957], ["H", "2i", 0.2059, 0.133, 0.8475], ["H", "2i", 0.2139, 0.3059, 0.1354], ["H", "2i", 0.2776, 0.1591, 0.9697], ["H", "2i", 0.3216, 0.315, 0.3536], ["H", "2i", 0.4099, 0.877, 0.7103], ["H", "2i", 0.4499, 0.8736, 0.2583], ["H", "2i", 0.3584, 0.1834, 0.5648], ["H", "2i", 0.4699, 0.1946, 0.0781], ["H", "2i", 0.4832, 0.607, 0.727], ["Co", "1a", 0, 0, 0], ["C", "2i", 0.0771, 0.8368, 0.254], ["C", "2i", 0.123, 0.7494, 0.4697], ["C", "2i", 0.1978, 0.8045, 0.3573], ["C", "2i", 0.3869, 0.8314, 0.3451], ["C", "2i", 0.4024, 0.7505, 0.5545], ["C", "2i", 0.4912, 0.8014, 0.4439], ["C", "2i", 0.5012, 0.7263, 0.6652], ["O", "2i", 0.034, 0.6031, 0.7645], ["O", "2i", 0.1326, 0.9183, 0.1598], ["O", "2i", 0.0757, 0.2165, 0.7309], ["O", "2i", 0.1941, 0.6861, 0.9423], ["O", "2i", 0.2664, 0.059, 0.9228], ["O", "2i", 0.317, 0.3, 0.0629]], "relaxed_in": "r²SCAN+U+rVV10 (U = 2.3 eV on Co)", "starting_structure": "a measured one from the Crystallography Open Database"}, "ground_state": {"method": "r²SCAN+U+rVV10", "program": "dft", "energy_above_hull_meV_per_atom": 95, "band_gap_eV": 3.28, "magnetic_order": "ferromagnetic", "kind_of_order_is_decided_in_this_method": false}, "notes_on_the_results": {"notes": ["Both edges belong to the minority spin.", "The remaining notes are on the crystal's structure and ground state.", "Its volume ends 8% smaller than in the measured structure from which it began. The calculation leaves out thermal and zero-point expansion.", "The lowest calculated mixture of competing phases rests on the fitted energy of Co, with which that metal's compounds are usually off by 0.1 eV for each of its atoms, and seldom by over 0.3. Alloys and other metal-rich compounds of Co are left out in r²SCAN+U+rVV10, and one of them might lower the mixture.", "The magnetic order is undecided, since the lowest states are too close to rank with confidence."]}, "run_times": {"this_property": ["HSE06 single point with band energies (57 atoms, 18 k-points, bands at 9 k-points, spin-polarised): 98 s on 16 vCPUs (Intel Xeon)."]}}